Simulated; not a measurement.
{"step": "Ir(CH3CH(CH2)CH3)F5* + H* → IrF5* + CH3CH(CH3)CH3*", "abbreviations": {"CH3CH(CH2)CH3": "isobutyl, C4H9"}, "face": "IrAl(110)", "about": "Part of a network of reactions for the thermal atomic layer deposition of IrAl on itself. The slab was cut from the crystal at rev-vdW-DF2's lattice (a = 3.006 Å), and is 6.5 Å thick, with its lowest 50% of atoms held and Al and Ir outermost. In rev-vdW-DF2 it had the lowest surface energy, by only 1 to 3%, of 8 endings of 5 low-index faces that aren't polar, each in its smallest cell, at chemical potentials midway between those of the film's equilibria with its two neighbouring solids. In rev-vdW-DF2's tests of this slab with Cl, CO and an adatom, a finer k-mesh than the energies' moved an energy of adsorption by up to 0.04 eV (2.2%), a wider cell (where the site was the same) by 0.02 eV (1.0%), and more held layers by 0.08 eV (4.1%), where the percentages are of those energies' mean size.", "method": "Plane-wave PAW DFT in our DFT code. rev-vdW-DF2 made the structures and vibrations, from starts that learned potentials proposed, and r²SCAN+rVV10, optB88-vdW and RPBE are single points on those structures. optB88-vdW is close kin to rev-vdW-DF2, so their agreement shows little, and RPBE has no dispersion, so it binds large fragments too weakly. A star marks what is adsorbed. Each fragment is alone in its cell on a clean face, where a film that grows is crowded and rough. Energies are electronic, with no zero-point energy unless they say so. The slab is Al56Ir56, with its lowest 56 atoms held, in a cell of 1.79 nm² by 25 Å, with a dipole correction. Its k-mesh is 2×2 shifted for structures and 2×2 shifted for energies, which are extrapolated from a Gaussian smearing of 0.2 eV. Each energy had a search for lower electronic states. rev-vdW-DF2's also tested for a magnet, and the other methods have spin only where it found one. Reactants and products are each at their lowest found, and apart, from runs that aren't among those timed here.", "search": "The learned potential PET-MAD began 36 scans and 80 guesses with the bonds half made, and refined the lowest.", "known_errors": ["Against 9 binding energies of H, O and small molecules on Ru, Rh and Ir, derived from measurements, the mean absolute error was 0.33 eV (29% of the mean size) in rev-vdW-DF2, 0.49 (43%) in r²SCAN+rVV10, 0.33 (29%) in optB88-vdW and 0.29 (25%) in RPBE. In rev-vdW-DF2, all of them were too strong. RPBE's error is mostly that of NH₃ and two alkanes, which it binds too weakly or not at all. In rev-vdW-DF2, 7 differences between them of over 0.2 eV (0.61 on average) were 25% off, and 100% had the right sign. So rev-vdW-DF2 missed our pass mark (0.2 eV and 25%, with differences under 50% off and 85% right in sign). Trends between faces are barely tested. No measured case had a halogen, a precursor or a large ligand, or was on Mo or a compound.", "In all 26 whole reactions that were checked against tabulated enthalpies (of metal halides, carbonyls and RuO₄), all four methods put the way from the gaseous precursor to the film too far uphill, by a mean 1.6 to 1.9 eV a molecule (47% to 57% of the mean size). Their spread doesn't show this error, and how it's shared among the steps is unknown.", "A random 162 steps were searched again on PET-MAD alone, about three times as hard and from another seed. In rev-vdW-DF2 its top was over 0.1 eV lower (about 14% of a typical barrier) in 24, and that much higher in 11. Only 10 of the lower ones were converged saddles that lead to the products, and those were at most 0.5 eV lower.", "As a test of the program alone, VASP made r²SCAN+rVV10 single points on the same structures for 1099 steps of smaller fragments without spin. Its barriers differed from our DFT code's by a mean 0.004 eV (0.6% of their mean size), and by at most 0.03."], "outcome": "Its barrier is unknown, which doesn't show that the step is slow. The search with the potential found no path from these reactants to these products.", "reaction_energy_eV": {"rev-vdW-DF2": -0.46, "r²SCAN+rVV10": -0.28, "optB88-vdW": -0.53, "RPBE": -0.73, "range": "0.45 eV, 90% of their mean size (0.25 eV without RPBE)", "signs": "agree"}, "notes": ["Whatever has over nine atoms other than H is in a wider cell than the rest. Each energy is taken against its own cell's clean slab."], "run_times": ["a search for a fragment's poses with the learned potential PET-MAD (131 atoms): 1,365 s on 16 vCPUs (Intel Xeon).", "a search for a step's saddles with the learned potential PET-MAD (132 atoms): 2,048 s on 16 vCPUs (AMD EPYC)."]}